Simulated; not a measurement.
{"material": "ZrC on BeTe(001)", "family": "semiconductors under one contact", "design": {"semiconductor": "BeTe", "face": "(001)", "contact": "ZrC"}, "name": "ZrC on BeTe(001)", "semiconductor": "BeTe", "semiconductor_face": "(001)", "contact": "ZrC", "contact_structure": "rock salt", "contact_space_group": "Fm-3m", "spin": "none, so any magnetic order is left out", "terminating_element": null, "segregated_element": null, "method": "Periodic cells of alternating semiconductor and contact, each with two interfaces and its own orientation of the contact, which takes the strain. The learned potential PET-MAD chose each cell's endings and arrangement. Our DFT code then relaxed all but the semiconductor's middle in r²SCAN (PAW, 480 eV). A barrier joins r²SCAN's Fermi level to the bulk's HSE06 band edges through the electrostatic potential in that middle, with spin–orbit coupling in the valence edge. It and the interface energy are means of the cell's two interfaces. The interface energy is against the bulk semiconductor and the strained contact, whose strain energy is the learned potential's, at the chemical potentials given, which are in the middle of any range that is left free, and against the pure element for any added atoms. That with no reservoir has each cell at the potentials that favour it least, of those that the two crystals allow. A relaxation has settled once its forces are under 0.12 eV/Å and the next step promises under 0.03 eV, or once they are under 0.35 eV/Å and two steps have gained under 0.03 eV.", "check_against_measurements": {"summary": "The calculated electron barriers were compared with 84 published values, for cleanly laid metals and a few silicides on 16 semiconductors, and their difference between two semiconductors under one contact was 0.42 eV off (root mean square), or 0.38 eV without two partly finished cases. Diamond, SiC, GaN and ZnO were then set aside, as their barriers had been 0.6 to 1.2 eV off in separate checks of changing the contact, and on the other eleven it was 0.30 eV off, against 0.58 eV for predicting none, with barriers that were 0.16 eV too low on average, and nearly 0.4 eV on ZnS, ZnTe and CdTe. The difference between two contacts on one III–V crystal was worse than predicting none, and so was that between two nitrides or other such compounds on Si or Ge. On Ge, counting a later comparison, six of the seven contacts that were calculated under 0.35 eV measure 0.49 to 0.60. The ordered alloys, InAs, GaSb, AlSb, AlP, BP, BAs, BeTe, CdSe, the polar faces of CdS, compound contacts on any of these but Si and Ge, hole barriers, interface energies and the effect of changing the face are unchecked.", "properties": {"electron barrier": {"bar": "missed, with an error in a change of 0.42 eV, against a bar of 0.40 and 1.50 for predicting no change, once two partly finished cases are counted", "least_change_taken_as_resolved": "0.45 eV"}}, "failed": {"a barrier's change between two contacts on one III–V crystal": "an error in a change of 0.22 eV, against a bar of 0.40 and 0.17 for predicting no change", "a barrier's change between two nitrides or other such compounds on Si or Ge": "an error in a change of 0.36 eV, against a bar of 0.40 and 0.26 for predicting no change"}}, "notes": ["with one cell, the barrier is that of the arrangement found, and another search could give a different one", "every interface is clean and at 0 K; the search lets the outer 3 to 4 Å of each crystal mix, which for a reactive metal can take up most or all of the contact, as that may be only 11 Å thick", "the search is short and can miss the lowest arrangement, and the barriers have no image lowering or band bending", "the k-mesh is shifted to leave out the zone's centre, so states at a band's very edge aren't sampled; a negative barrier means that the Fermi level lies in the band, and its size is rough", "VASP supplied the band edges' small steps from the k-mesh to the true extrema, and the spin–orbit shift"], "caution": "Some of these results are doubtful; see the notes after them.", "electron_barrier_eV": 1.73, "hole_barrier_eV": 0.68, "hse06_band_gap_eV": 2.41, "interface_energy_J_per_m2": 0.3, "interface_energy_with_no_reservoir_J_per_m2": 1.5, "values_are": "means over the cells", "cells_without_a_result": 0, "barrier_standard_error_eV": 0.89, "barrier_standard_error_is": "from the difference between a cell's two interfaces", "chemical_potentials_against_the_elements_eV": {"Be": -0.47, "Te": -0.47, "Zr": -1.07, "C": -1.07}, "cells": [{"contact_face": "(111)", "contact_strains_percent": [1.9, -1.9], "area_angstrom2": 48.1, "formula": "C25Be23Te27Zr30", "electron_barrier_eV": 1.73, "hole_barrier_eV": 0.68, "interface_energy_J_per_m2": 0.3, "rough_electron_barriers_at_the_semiconductors_upper_and_lower_faces_from_the_field_in_its_middle_eV": [0.84, 2.62], "k_mesh": [6, 4, 1], "largest_force_eV_per_angstrom": 0.063, "relaxation_settled": true, "thickest_mixed_layer_angstrom": 0.0, "contact_atoms": 55, "contact_atoms_over_3.6_angstrom_from_the_semiconductors": 43, "structure_from_the_learned_potential": {"lattice_angstrom": [[4.002, 4.002, 0.0], [-8.005, 4.002, 0.0], [-2.068, 3.004, 40.751]], "species": ["Zr", "Zr", "Zr", "Zr", "Zr", "C", "C", "C", "C", "C", "Zr", "Zr", "Zr", "Zr", "Zr", "Te", "Te", "Te", "Be", "Be", "Te", "Te", "Te", "Be", "Be", "Be", "Te", "Te", "Te", "Be", "Be", "Be", "Te", "Te", "Te", "Be", "Be", "Be", "Te", "Te", "Te", "Be", "Be", "Be", "Te", "Te", "Te", "Be", "Be", "Be", "Te", "Te", "Te", "Be", "Be", "Be", "Te", "Te", "Te", "Be", "Be", "Be", "Te", "Te", "Te", "Zr", "Zr", "Zr", "Zr", "Zr", "C", "C", "C", "C", "C", "Zr", "Zr", "Zr", "Zr", "Zr", "C", "C", "C", "C", "C", "Zr", "Zr", "Zr", "Zr", "Zr", "C", "C", "C", "C", "C", "Zr", "Zr", "Zr", "Zr", "Zr", "C", "C", "C", "C", "C"], "cartesian_positions_angstrom": [[1.771, 3.778, -16.32], [-7.024, 4.58, -16.305], [-1.434, 2.991, -16.3], [-3.819, 5.396, -16.296], [-0.616, 6.192, -16.293], [0.428, 2.425, -14.9], [-4.344, 7.248, -14.815], [-2.769, 1.671, -14.799], [-1.938, 4.867, -14.779], [-5.149, 4.075, -14.768], [-0.884, 1.109, -13.726], [-0.067, 4.281, -13.659], [-5.723, 5.952, -13.655], [-2.472, 6.689, -13.632], [-3.333, 3.546, -13.627], [-0.278, 6.042, -11.411], [0.208, 2.198, -11.402], [-3.986, 5.811, -11.311], [1.989, 2.046, -9.714], [-2.021, 5.97, -9.674], [2.031, 4.095, -8.549], [-1.996, 3.922, -8.521], [-6.025, 4.015, -8.434], [0.019, 4.002, -7.141], [-3.932, 4.006, -7.07], [3.923, 4.003, -7.052], [-4.004, 6.002, -5.637], [-0.003, 2.014, -5.648], [0.008, 5.993, -5.657], [-2.001, 2.001, -4.245], [-2.001, 6.004, -4.245], [2.001, 2.001, -4.245], [-2.001, 4.002, -2.83], [-6.004, 4.002, -2.83], [2.001, 4.002, -2.83], [0.0, 0.0, -1.415], [0.0, 4.002, -1.415], [-4.002, 4.002, -1.415], [0.0, 2.001, 0.0], [0.0, 6.004, 0.0], [-4.002, 6.004, 0.0], [-2.001, 6.004, 1.415], [2.001, 2.001, 1.415], [-2.001, 2.001, 1.415], [-6.004, 4.002, 2.83], [2.001, 4.002, 2.83], [-2.001, 4.002, 2.83], [0.0, 4.002, 4.245], [-4.002, 4.002, 4.245], [0.0, 0.0, 4.245], [0.0, 6.002, 5.678], [-4.001, 6.006, 5.673], [-0.008, 1.998, 5.672], [1.994, 2.005, 7.053], [-2.001, 6.017, 7.07], [-2.005, 1.989, 7.077], [-2.002, 4.006, 8.481], [-6.008, 4.03, 8.503], [1.991, 3.972, 8.516], [-4.002, 4.018, 9.863], [-0.02, 4.003, 9.887], [-8.006, 3.999, 9.893], [-4.001, 2.036, 11.285], [-0.189, 1.963, 11.324], [-3.791, 6.014, 11.351], [-1.612, 5.525, 13.691], [-2.344, 2.263, 13.694], [-4.004, 7.917, 13.7], [-4.784, 4.703, 13.74], [0.814, 3.106, 13.77], [-2.936, 4.138, 14.823], [-6.157, 3.348, 14.835], [-5.318, 6.549, 14.859], [0.27, 4.976, 14.864], [-0.494, 1.766, 14.914], [-4.255, 2.819, 16.34], [-1.056, 3.639, 16.346], [-3.461, 6.026, 16.352], [-6.656, 5.224, 16.357], [2.155, 4.438, 16.36], [-1.599, 5.488, 17.655], [-2.399, 2.286, 17.656], [-3.997, 7.883, 17.66], [-4.795, 4.683, 17.66], [0.806, 3.087, 17.663], [-5.335, 6.552, 19.044], [-6.134, 3.348, 19.041], [0.27, 4.95, 19.041], [-0.53, 1.752, 19.044], [-2.935, 4.149, 19.038], [-3.473, 6.008, 20.401], [-4.275, 2.807, 20.4], [2.13, 4.41, 20.401], [-6.676, 5.209, 20.402], [-1.072, 3.608, 20.4], [0.791, 3.07, 21.758], [-4.013, 7.874, 21.757], [-1.615, 5.468, 21.751], [-2.413, 2.269, 21.752], [-4.814, 4.67, 21.754], [-5.357, 6.536, 23.146], [-6.153, 3.337, 23.143], [0.257, 4.932, 23.141], [-0.544, 1.724, 23.144], [-2.952, 4.13, 23.136]]}, "structure_relaxed_in_r2scan": {"lattice_angstrom": [[4.002, 4.002, 0.0], [-8.005, 4.002, 0.0], [-2.056, 3.008, 40.7]], "species": ["Zr", "Zr", "Zr", "Zr", "Zr", "C", "C", "C", "C", "C", "Zr", "Zr", "Zr", "Zr", "Zr", "Te", "Te", "Te", "Be", "Be", "Te", "Te", "Te", "Be", "Be", "Be", "Te", "Te", "Te", "Be", "Be", "Be", "Te", "Te", "Te", "Be", "Be", "Be", "Te", "Te", "Te", "Be", "Be", "Be", "Te", "Te", "Te", "Be", "Be", "Be", "Te", "Te", "Te", "Be", "Be", "Be", "Te", "Te", "Te", "Be", "Be", "Be", "Te", "Te", "Te", "Zr", "Zr", "Zr", "Zr", "Zr", "C", "C", "C", "C", "C", "Zr", "Zr", "Zr", "Zr", "Zr", "C", "C", "C", "C", "C", "Zr", "Zr", "Zr", "Zr", "Zr", "C", "C", "C", "C", "C", "Zr", "Zr", "Zr", "Zr", "Zr", "C", "C", "C", "C", "C"], "cartesian_positions_angstrom": [[1.771, 3.783, -16.313], [-7.037, 4.588, -16.312], [-1.429, 2.973, -16.313], [-3.838, 5.393, -16.306], [-0.621, 6.177, -16.307], [0.417, 2.408, -14.886], [-4.354, 7.249, -14.826], [-2.778, 1.668, -14.82], [-1.935, 4.893, -14.75], [-5.131, 4.076, -14.742], [-0.891, 1.103, -13.729], [-0.054, 4.286, -13.658], [-5.73, 5.969, -13.646], [-2.483, 6.685, -13.634], [-3.33, 3.531, -13.634], [-0.291, 6.036, -11.406], [0.217, 2.209, -11.406], [-3.996, 5.834, -11.298], [1.978, 2.042, -9.702], [-2.022, 5.977, -9.656], [2.023, 4.085, -8.534], [-1.998, 3.925, -8.52], [-6.03, 4.016, -8.425], [0.013, 4.0, -7.126], [-3.935, 4.009, -7.063], [3.921, 4.0, -7.045], [-4.003, 6.002, -5.638], [-0.005, 2.013, -5.65], [0.007, 5.996, -5.658], [-2.001, 2.001, -4.245], [-2.001, 6.004, -4.245], [2.001, 2.001, -4.245], [-2.001, 4.002, -2.83], [-6.004, 4.002, -2.83], [2.001, 4.002, -2.83], [0.0, 0.0, -1.415], [0.0, 4.002, -1.415], [-4.002, 4.002, -1.415], [0.0, 2.001, 0.0], [0.0, 6.004, 0.0], [-4.002, 6.004, 0.0], [-2.001, 6.004, 1.415], [2.001, 2.001, 1.415], [-2.001, 2.001, 1.415], [-6.004, 4.002, 2.83], [2.001, 4.002, 2.83], [-2.001, 4.002, 2.83], [0.0, 4.002, 4.245], [-4.002, 4.002, 4.245], [0.0, 0.0, 4.245], [-0.0, 6.003, 5.676], [-4.006, 6.008, 5.671], [-0.009, 2.001, 5.671], [1.992, 2.008, 7.062], [-2.006, 6.016, 7.069], [-2.005, 1.989, 7.083], [-2.009, 4.01, 8.487], [-6.013, 4.029, 8.504], [1.993, 3.977, 8.527], [-4.006, 4.015, 9.876], [-0.025, 4.0, 9.904], [-7.999, 4.017, 9.917], [-4.016, 2.042, 11.3], [-0.201, 1.981, 11.336], [-3.831, 6.012, 11.36], [-1.599, 5.519, 13.712], [-2.355, 2.266, 13.719], [-4.012, 7.917, 13.714], [-4.773, 4.703, 13.752], [0.825, 3.091, 13.783], [-2.946, 4.136, 14.827], [-6.154, 3.332, 14.805], [-5.323, 6.546, 14.883], [0.288, 4.952, 14.875], [-0.495, 1.766, 14.914], [-4.246, 2.812, 16.372], [-1.054, 3.624, 16.368], [-3.459, 6.024, 16.365], [-6.663, 5.227, 16.381], [2.151, 4.424, 16.373], [-1.597, 5.482, 17.644], [-2.402, 2.284, 17.651], [-3.992, 7.879, 17.651], [-4.798, 4.678, 17.646], [0.805, 3.08, 17.663], [-5.334, 6.545, 19.04], [-6.132, 3.344, 19.039], [0.27, 4.942, 19.039], [-0.533, 1.744, 19.044], [-2.93, 4.146, 19.038], [-3.471, 6.01, 20.382], [-4.273, 2.806, 20.38], [2.134, 4.406, 20.387], [-6.674, 5.207, 20.387], [-1.068, 3.606, 20.382], [0.791, 3.066, 21.723], [-4.01, 7.867, 21.722], [-1.607, 5.468, 21.718], [-2.41, 2.269, 21.723], [-4.807, 4.666, 21.719], [-5.347, 6.54, 23.127], [-6.153, 3.338, 23.116], [0.266, 4.928, 23.113], [-0.538, 1.73, 23.127], [-2.945, 4.131, 23.096]]}}], "notes_on_the_results": {"notes": ["in cell 1 the two interfaces together are rich in the semiconductor's anions, as the search could choose among a face's endings and add atoms; a real contact with fewer to draw on could have another barrier", "at hole barriers under 0.00 eV the Fermi level is inside r²SCAN's own valence band, whose holes may hold the barrier up", "the search could add or remove atoms at the chemical potentials given, as if from a reservoir, and the interface energy includes what that gained; had the two crystals been their only source, with pure elements left over, the same cells would give 1.50 J/m², or less if those elements reacted in turn"]}, "run_times": ["structure search with the learned potential PET-MAD, 3 runs (105 to 184 atoms): 611 to 1,007 s each on 16 vCPUs (AMD EPYC).", "r²SCAN relaxation in our DFT code (105 atoms): 103 s on 16 vCPUs (AMD EPYC).", "r²SCAN single point in our DFT code (105 atoms): 445 s on 16 vCPUs (AMD EPYC)."]}